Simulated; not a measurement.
{"formula": "Ba2SrB6O12", "space_group": "R-3c", "property": "spin–orbit splittings at the band edges", "method": {"name": "r²SCAN with spin–orbit coupling", "program": "dft", "known_error": "In our tests on 11 semiconductors with no atom heavier than tellurium, r²SCAN's split-off energies were typically 5% under the measured ones (in Carrier and Wei, arXiv:cond-mat/0403409), while its gaps are usually too narrow, and its spin splittings have had only one test against measurement (Sakano et al., arXiv:1205.3005)."}, "notes": ["The bands, and so the gap, were made self-consistent with spin–orbit coupling, with no atom moved.", "The crystal has an inversion, which with time reversal keeps every level twofold, so no band's spins are split.", "Coordinates of k are in the reciprocal axes of the conventional cell.", "The remaining notes are on the crystal's structure and ground state.", "The gap in r²SCAN is typically 20 to 30% too narrow, by our tests."], "structure": {"cell": {"a": 7.206, "c": 37.129}, "sites": [["Ba", "12c", 0, 0, 0.148], ["Sr", "6a", 0, 0, 0.25], ["B", "36f", 0.0398, 0.2146, 0.4599], ["O", "36f", 0.0063, 0.2612, 0.7954], ["O", "36f", 0.0381, 0.2077, 0.5412]], "relaxed_in": "r²SCAN", "starting_structure": "a guess, made by putting other elements into another crystal's structure, and relaxing or resizing it with learned potentials"}, "values": {"r²SCAN_gap_without_the_coupling_eV": 5.37, "r²SCAN_gap_with_the_coupling_eV": 5.37, "valence_top_at": "near k = (0.28, 0.36, 0.92)", "conduction_bottom_at": "Γ", "valence_spin_splitting_meV": 0, "valence_spin_splitting_coefficient_α_eV_Å": 0, "conduction_spin_splitting_meV": 0, "conduction_spin_splitting_coefficient_α_eV_Å": 0}, "ground_state": {"method": "r²SCAN", "program": "dft", "energy_above_hull_meV_per_atom": 2, "magnetic_order": "none"}, "notes_on_the_results": {"notes": ["Without the coupling, neither edge is a threefold level that lies clear of the other bands, so no split-off energy is given."]}, "run_times": {"this_property": ["r²SCAN+SOC single point with band energies (42 atoms, 25 k-points, with a search for the band edges over many further k-points): 42 s on 16 vCPUs (AMD EPYC)."]}}